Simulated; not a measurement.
{"formula": "BaZnAsF", "space_group": "P4/nmm", "property": "point defect", "of": {"defect": "F on As's site"}, "method": {"name": "HSE06 supercell at one k-point, with the atoms held where r²SCAN left them after a search in PBEsol, and corrected for its size", "program": "VASP 6.6.1, with our DFT code for the band gap and the permittivities, and pydefect 0.10.1 for the correction"}, "notes": ["Charges from +2 to 0 were calculated, in a supercell of 48 atoms whose images lie 9.5 Å apart. There, at one mean-value k-point, away from Γ, VASP relaxed eleven defect structures with PBEsol, and then, with r²SCAN, the best at each charge that the defect held. A relaxation stops, often at its first step in the second functional, once it is predicted to gain under 4 meV more in the first or 8 meV in the second, and that gain is counted. One that runs out of steps may have up to 50 meV left. The size correction (after Kumagai and Oba) uses a static permittivity of 13.5 to 17.8 by axis.", "Only the nearest neighbours are listed, so longer bonds may be left out."], "caution": "Some of these results are doubtful; see the notes after them.", "structure": {"origin_choice": 2, "cell": {"a": 4.234, "c": 9.566}, "sites": [["Ba", "2c", 0.25, 0.25, 0.3366], ["Zn", "2a", 0.75, 0.25, 0], ["As", "2c", 0.25, 0.25, 0.8455], ["F", "2b", 0.75, 0.25, 0.5]], "relaxed_in": "r²SCAN", "starting_structure": "a calculated one from the Materials Project"}, "values": {"host_band_gap_eV": 1.01, "stable_charges": [2, 0], "further_charges_may_be_stable": true, "transition_levels": [{"charges": "+2/0", "above_valence_band_eV": 0.53, "below_conduction_band_eV": 0.47}]}, "ground_state": {"method": "r²SCAN", "program": "our DFT code", "energy_above_hull_meV_per_atom": 0, "magnetic_order": "none"}, "notes_on_the_results": {"notes": ["VASP then ran HSE06 on three of the defect's structures and on the perfect cell, with the atoms held. Those are the states that were stable in r²SCAN or might become so, and the hybrid hasn't tested any other charge. The valence-band top is the perfect cell's highest level, moved by r²SCAN's step from its k-point to the true top, and the gap of 1.0 eV is HSE06's by our DFT code.", "As the Fermi level rises through the gap, the defect's charge goes from +2 to 0. (+2/0) lies 0.53 eV above the valence-band top and 0.47 eV below the conduction-band bottom. It takes more than one electron at once (negative U), and there the charge +1 lies 0.10 eV higher. No negative state was found to be stable in the gap.", "Counting from the valence-band top, the study from r²SCAN's energies, in the same gap, has (+2/0) at 0.49 eV.", "At a charge of +2, it has 4 Ba at 2.86 to 2.98 Å and 4 F at 3.04 to 3.09 Å, where As had 4 Zn at 2.58 Å and 4 Ba at 3.46 Å (of which 4 Zn are now 3.68 to 3.76 Å away), and lies 1.2 Å off the site. At a charge of 0, it has 4 F at 2.83 Å and 5 Ba at 2.83 to 3.21 Å, where As had 4 Zn at 2.58 Å and 4 Ba at 3.46 Å (of which 4 Zn are now 3.69 to 3.77 Å away), and lies 1.7 Å off the site.", "No run was made at a negative charge, since the search stops where PBEsol shows no level of the defect's own for more electrons, so such a state isn't ruled out.", "The remaining notes are on the crystal's structure and ground state.", "At its size, the gap in r²SCAN is typically 20 to 40% too narrow, by our tests, and can be under half the real one."], "on_the_method": {"known_error": "This sort of defect wasn't checked systematically, but donors' levels deeper than 0.1 eV were 0.3 eV from measured ones on average, and anion vacancies' 0.5 eV."}}, "run_times": {"this_property": ["Our DFT code, r²SCAN single point (8 atoms, 64 k-points): 8 s on 4 vCPUs (AMD EPYC).", "Our DFT code, HSE06 single point (8 atoms, 147 k-points): 38 s on 16 vCPUs (AMD EPYC).", "Our DFT code, r²SCAN single point with band energies (8 atoms, 147 k-points, bands at 4 k-points): 7 s on 4 vCPUs (AMD EPYC).", "Our DFT code, r²SCAN DFPT Γ-point phonons, permittivity and Born charges with their ground state (8 atoms, 256 k-points, further k-points of its own for the field's response): 78 s on 16 vCPUs (AMD EPYC).", "pydefect, finite-size charge corrections, 11 runs: 2 to 3 s each on 4 vCPUs, summing to 23 s.", "Its runs, timed or not, include those on the perfect crystal, and the semilocal search for the defect's structures."]}}